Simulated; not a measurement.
{"formula": "Nb6InBi", "space_group": "Pm-3", "property": "orbital make-up of the electronic states", "method": {"name": "r²SCAN, with Löwdin's projections of the states", "program": "our DFT code", "known_error": "In our tests on 61 crystals, our DFT code and VASP agreed within 0.05 eV on a centre and 1 point on a share nine times in ten, but another choice of orbitals often changes a share by 10 to 60% of itself, and typically moves a centre by 0.1 eV, or by 0.3 for an early metal's d and 0.7 for a metal's p."}, "notes": ["Our DFT code projects the states on free atoms' orbitals, made orthogonal by Löwdin's method, and our own script averages over energy, so counts and shares are approximate.", "The values leave out spin–orbit coupling."], "caution": "The crystal's structure or ground state is in some doubt; see the notes after the results.", "structure": {"cell": {"a": 5.335}, "sites": [["Nb", "6f", 0.2496, 0, 0.5], ["In", "1a", 0, 0, 0], ["Bi", "1b", 0.5, 0.5, 0.5]], "relaxed_in": "r²SCAN", "starting_structure": "a calculated one, made by putting other elements into a structure from the Materials Project or the Crystallography Open Database and relaxing it with the learned potential PET-OMat"}, "values": {"filled_shells": null, "shares_at_the_fermi_level_percent": null}, "ground_state": {"method": "r²SCAN", "program": "our DFT code", "energy_above_hull_meV_per_atom": 22, "magnetic_order": "ferromagnetic", "kind_of_order_is_decided_in_this_method": false}, "notes_on_the_results": {"notes": ["A run for this analysis departs from the ground state's: a moment differs by 0.20 μB. So one of the two isn't converged, or they are in different states. For that reason its figures, which follow, don't count as the crystal's values. Filled states per atom, of the shells that this analysis covers, with their centre, and in brackets their mean energies around the 10% and the 90% mark: Nb 4d, 4.3 electrons at −1.70 eV (−4.07 to −0.27); In 5s, 1.0 electrons at −6.43 eV (−7.06 to −3.60); In 5p, 2.4 electrons at −2.41 eV (−4.36 to −0.62); Bi 6s, 1.4 electrons at −12.08 eV (−12.27 to −9.43); Bi 6p, 3.3 electrons at −4.04 eV (−5.02 to −1.43). Energies are from the Fermi level, and states are counted down to −17 eV. A shell may have gaps between its marks, and a little weight in a distant band can pull either one far out.", "A run for this analysis departs from the ground state's: a moment differs by 0.20 μB. So one of the two isn't converged, or they are in different states. For that reason its figures, which follow, don't count as the crystal's values. States at the Fermi level, per eV and per atom of each element: Nb 4d 1.608, In 5s 0.036, In 5p 0.558, Bi 6s 0.028 and Bi 6p 0.201. So the states there are 85% Nb 4d, 5% In 5p, 2% Bi 6p and 8% in other orbitals. All the states, of both spins, per eV and atom: 1.422 at the Fermi level. Below it they average 1.402 over 0.3 eV and 1.072 over 1.5 eV, and above it 0.807 and 0.516. Within 1.5 eV of the Fermi level, and averaged over about 0.1 eV, that density is highest (1.65) at −0.55 eV, and stays above half of that from −0.72 to +0.18 eV. It is lowest (0.28) at +0.40 eV.", "The remaining notes are on the crystal's structure and ground state.", "The magnetic order is undecided, since the lowest states are too close to rank with confidence. DFT often gives a metal weak moments that the real one lacks, so this one's may not be real."]}, "run_times": {"this_property": ["Our DFT code, r²SCAN single point with density of states, 2 runs (8 atoms, 12×12×12 k-mesh for the density of states, spin-polarised): 19 s (7×7×7 k-mesh) and 31 s (10×10×10 k-mesh) on 16 vCPUs (AMD EPYC)."]}}